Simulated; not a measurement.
{"formula": "MoSeS", "space_group": "P-3m1", "property": "point defect", "of": {"defect": "Nb on Mo's site"}, "method": {"name": "DD-RSH-CAM supercell at one k-point, with the atoms held where r²SCAN+rVV10 left them after a search in PBEsol, and corrected for its size", "program": "VASP 6.6.1, with our DFT code for the band gap and the permittivities, and pydefect 0.10.1 for the correction", "known_error": "Four deep acceptors' levels were 0.4 to 1.2 eV deeper than measured."}, "notes": ["Charges from +1 to −1 were calculated, in a supercell of 54 atoms whose images lie 9.7 Å apart. There, at one mean-value k-point, away from Γ, VASP relaxed ten defect structures with PBEsol, and then, with r²SCAN+rVV10, the best at each charge that the defect held. A relaxation stops, often at its first step in the second functional, once it is predicted to gain under 4 meV more in the first or 8 meV in the second, and that gain is counted. One that runs out of steps may have up to 50 meV left. The size correction (after Kumagai and Oba) uses a static permittivity of 6.1 to 15.8 by axis.", "Where Nb has a partly filled d or f shell, its levels are less sure, since its structures and spins come from semilocal functionals, and a hybrid too can misplace such a shell.", "Each charge's spin was chosen at a k-point that splits degenerate levels, and in PBEsol unless another came close there, so a higher one may be the true one. Only the nearest neighbours are listed, so longer bonds may be left out."], "caution": "Some of these results are doubtful; see the notes after them.", "structure": {"cell": {"a": 3.241, "c": 12.871}, "sites": [["Mo", "2c", 0, 0, 0.2375], ["Se", "2d", "1/3", "2/3", 0.3688], ["S", "2d", "1/3", "2/3", 0.1193]], "relaxed_in": "r²SCAN+rVV10", "starting_structure": "a calculated one from the Materials Project"}, "values": {"host_band_gap_eV": 1.27, "stable_charges": [0, -1], "transition_levels": [{"charges": "0/-1", "above_valence_band_eV": null, "below_conduction_band_eV": null}]}, "ground_state": {"method": "r²SCAN+rVV10", "program": "our DFT code", "energy_above_hull_meV_per_atom": 16, "magnetic_order": "none"}, "notes_on_the_results": {"notes": ["VASP then ran DD-RSH-CAM on two of the defect's structures and on the perfect cell, with the atoms held. Those are the states that were stable in r²SCAN or might become so, with any other spin that lay lowest in PBEsol but that neither of the two could hold, and the hybrid hasn't tested any other charge. The valence-band top is the perfect cell's highest level, moved by r²SCAN's step from its k-point to the true top, and the gap of 1.3 eV is DD-RSH-CAM's by our DFT code. DD-RSH-CAM's share of exact exchange falls from 100% at short range to 8% at long range, which is the inverse of the crystal's electronic permittivity, and is half way between at 0.4 Å. Where a band edge is made of d levels whose shell isn't full, DD-RSH-CAM's gap can be far too wide: by 1 to 3 eV in the monoxides from MnO to NiO (Liu et al., 2020, J. Phys.: Condens. Matter 32, 015502). In our tests it is 0.7 eV too wide in TiO₂, whose shell is empty, and in LiCoO₂, whose cobalt has no moment, it is 6.5 eV where HSE06 gives 4.2.", "A carrier is widely spread in the hybrid. In so small a cell its exchange with itself and the size correction then make its level too deep, so that isn't settled. In our tests such acceptors came out 0.15 to 0.35 eV deeper than measured.", "As the Fermi level rises through the gap, the defect's charge goes from 0 to −1. (0/−1) isn't settled, and came out 0.27 eV above the valence-band top and 1.00 eV below the conduction-band bottom. No positive state was found to be stable in the gap.", "Counting from the valence-band top, the study from r²SCAN+rVV10's energies, in HSE06's gap of 1.3 eV, has (0/−1) shallow, about 0.097 eV from the valence-band top by a hydrogen-like model.", "At a charge of 0, with one unpaired electron and 46% of the atoms' spin on six Mo, it has 3 S at 2.45 Å and 3 Se at 2.57 Å, where Mo had 3 S at 2.41 Å and 3 Se at 2.52 Å. At a charge of −1, it has 3 S at 2.46 Å and 3 Se at 2.57 Å, where Mo had 3 S at 2.41 Å and 3 Se at 2.52 Å.", "At a charge of 0 a carrier has a wide orbital, which in so small a cell gains up to 0.15 eV too much by exchange with itself, so it may be bound that much less.", "The remaining notes are on the crystal's structure and ground state.", "At its size, the gap in r²SCAN+rVV10 is typically 20 to 40% too narrow, by our tests, and can be under half the real one."]}, "run_times": {"this_property": ["Our DFT code, r²SCAN DFPT permittivity and Born charges with their ground state (6 atoms, 225 k-points, further k-points of its own for the field's response): 40 s on 4 vCPUs (Intel Xeon).", "Our DFT code, RPA@r²SCAN dielectric matrix at one q-point with its ground state (6 atoms, 9 k-points, 1,051 empty bands, 150 eV screening cutoff): 7 s on 16 vCPUs (AMD EPYC).", "Our DFT code, DD-RSH-CAM single point, 2 runs (6 atoms, 225 k-points): 22 to 32 s each on 16 vCPUs.", "Our DFT code, DD-RSH-CAM's screened stand-in single point with band energies (6 atoms, 225 k-points, bands at 3 k-points): 82 s on 16 vCPUs (Intel Xeon).", "Our DFT code, r²SCAN single point, 2 runs (6 atoms): 4 s (98 k-points) and 16 s (432 k-points) on 4 vCPUs.", "Our DFT code, r²SCAN single point with band energies, 4 runs (6 atoms, 225 k-points): from 3 s (bands at 21 k-points) to 8 s (bands at 31 k-points) on 4 vCPUs, summing to 25 s.", "Our DFT code, HSE06 single point with band energies (6 atoms, 225 k-points, bands at 3 k-points): 1.7 min on 16 vCPUs (Intel Xeon).", "Our DFT code, HSE06 single point (6 atoms, 225 k-points): 18 s on 16 vCPUs (AMD EPYC).", "Our DFT code, r²SCAN DFPT Γ-point phonons, permittivity and Born charges with their ground state (6 atoms, 225 k-points, further k-points of its own for the field's response): 49 s on 4 vCPUs (Intel Xeon 6975P-C).", "pydefect, finite-size charge corrections, 10 runs: 2 to 3 s each on 4 vCPUs (AMD EPYC), summing to 25 s.", "Its runs, timed or not, include those on the perfect crystal, and the semilocal search for the defect's structures."]}}